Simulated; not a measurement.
{"reaction": "[Ru(H₂O)₆]³⁺ + C₆H₅O⁻ ⇌ [Ru(C₆H₅O)(H₂O)₅]²⁺ + H₂O", "what": "Binding of C₆H₅O⁻, to give Ru(III) with 1 × phenolate, at a net charge of +2", "ligand": {"name": "phenolate", "as_a_neutral_molecule": "C₆H₆O", "SMILES_without_its_movable_protons,_and_with_its_donors_numbered": "[O-:1]c1ccccc1"}, "about": "An equilibrium in water at 25 °C and infinite dilution, of the sort that decides what wet etches, cleans and polishes dissolve and keep in solution. A complex here has one central atom, and is given in its lowest form found, with whatever number of bound waters that has. Ions and ligands are crossed to fill series, so many of these species would really precipitate, polymerise or react further, or form too slowly to be seen, and none of that is considered.", "series": ["Binding of C₆H₅O⁻, to give M(III) with 1 × phenolate, at a net charge of +2", "Binding of L, with a charge of −1, to give Ru(III) with 1 × L, at a net charge of +2", "Binding of C₆H₅O⁻, to give Ru(III) with n × phenolate, at a net charge of +3 − n"], "method": {"solvent": "There are two models of the water, both inside a continuum. The fuller one gives each solute 12 explicit outer waters, beyond any that are bound to its centre. The other has no outer waters. The continuum has no hydrogen bonds, and hydrates small or highly charged ions too weakly, so without outer waters a reaction that neutralises charge is often too favourable by many powers of ten.", "structures": "The learned potential OrbMol-v2, with a cheap continuum and corrections from DFT, searched the number of bound waters, the donors, the protons' places, the shape and the conformation. The lowest forms were then relaxed in B3LYP-D4 by PySCF, in C-PCM water with SMD's radii, with def2-SVP on H to F, def2-TZVP on heavier atoms (less the main groups' f functions), and diffuse functions on N, chalcogens and halogens. They were ranked by their free energy in ωB97M-V, the main method, less 8 kJ/mol for each bound water, which is our estimate of its gain from outer waters. The lowest was given outer waters, as were any close second and any likely form with one or two more bound waters, which may last only among outer ones. The lowest of those was then taken, by that method and the potential's vibrations, or by DFT's own where those were in doubt. It's used in every method. The model with no outer waters uses the form from which that cluster was begun, which needn't be its own lowest. Except under its clusters, a species is described below as it is with no outer waters.", "outer_waters": "The learned potential searched about 250 arrangements of the outer waters on that form, and B3LYP-D4 relaxed the whole of the likeliest cluster in which the solute keeps its protons and ligands. Its vibrations are from one-sided differences of DFT's forces, less the potential's estimate of their anharmonic error. A solute X has the chemical potential of X(H₂O)₁₂, less that of (H₂O)₁₂ at a twelfth of the liquid's concentration. One minimum so stands for the liquid's many arrangements. Bound waters may come off as it relaxes, which leaves more than 12 outer ones, and those further ones are subtracted at water's own chemical potential. The solute's conformation isn't searched again among the waters, so it may keep an inner hydrogen bond that they would really open. A free ligand, or an ion with only water's ligands, usually has the mean of two or three independent searches. Any CCSD(T) value with outer waters is ωB97M-V's, plus what CCSD(T) changes in the reaction without them, in which each proton is for this counted as H₃O⁺ less H₂O. There is none if a species has another form among the waters.", "free_energies": "All methods share the terms for nuclear motion: a rigid rotor with B3LYP-D4's unscaled harmonic vibrations, from differences of its forces, with Grimme's free-rotor entropy for modes under about 100 cm⁻¹. Small imaginary wavenumbers, which waters' nearly free turns often give, count as real. The terms include the spin's multiplicity and the symmetry number, which for a complex and its clusters is that of its donors on the nearest ideal polyhedron, halved if it's chiral and its ligand isn't. A linear complex has the whole molecule's, if that is larger. Other forms, conformers and orbital degeneracy aren't counted. Solutes are at 1 mol/L, and water is the pure liquid.", "energies": "Final energies are single points by PySCF, in the def2-TZVPD basis with density fitting, in SMD's continuum of water at 25 °C, with SMD18's radii for Br and I and at least 2 Å for each metal. Elements past Kr have def2's scalar-relativistic core potentials, and there is no other relativity, no spin–orbit coupling and no counterpoise correction. The second continuum is C-PCM, with 1.2 times the van der Waals radii (1.32 Å for H, and at least 2.4 Å for metals) and no surface tensions. The values in a vacuum are on the same structures. There most ions with two or more negative charges don't bind their last electrons, which only the basis holds in. Open shells are unrestricted. Several fillings of the centre's open shell were tried where its levels lie close.", "water": "With outer waters, a water molecule's chemical potential is the step from (H₂O)₁₂ to (H₂O)₁₃, by the means of about 16 searches of each. Without them, it's that of one molecule in the continuum, at 55.34 mol/L.", "properties": "Charges, spins and Wiberg's bond orders are of ωB97M-V's orbitals in SMD, in intrinsic atomic orbitals that are built on the free atoms' Hartree–Fock orbitals. The frontier levels are that calculation's too, where the lowest empty one is often a diffuse state, and the dipole is about the centre of mass.", "tests": "Of 464 species that were searched again with twice the starts, 13 came out over 14 kJ/mol lower with outer waters, which is 2.5 powers of ten in a constant, and 13 as much higher. The largest fall was 25 kJ/mol. Of 925 searches of outer waters on ions that had several, 1 ended over 25 kJ/mol above their middle one, or the lower of two. Such a stray is left out, but wouldn't be noticed in a complex with a ligand, which nearly always has only one. In 189 reactions with no outer waters, ωB97M-V/def2-QZVPPD was 2.9 kJ/mol from the main method on average (4.2% of their free energies' mean size). In 189 reactions with no outer waters, ωB97M-V by Psi4 was 0.9 kJ/mol from the main method on average (1.3% of their free energies' mean size).", "runs": "The runs below include those on rival forms, whose warnings needn't apply to the forms that are used."}, "results": [{"model": "with 12 outer waters", "equation": "[Ru(H₂O)₆]³⁺ + C₆H₅O⁻ ⇌ [Ru(C₆H₅O)(H₂O)₅]²⁺ + H₂O", "known_error": "Against 553 binding constants that were measured, or follow from measured constants, ωB97M-V's values with 12 outer waters were 2.5 powers of ten off on average (50% of their mean size), with a mean error of +1.8. The other methods' average misses were: PBE0-D3(BJ) 3.3, r²SCAN-D4 2.9, CCSD(T) 2.5 (on 131). Between like-charged cases that differ only in the ion or the ligand, the 2741 changes were off by 67% of their measured mean size, and 92% of the 1754 of a power of ten or more had the right sign. Within one oxidation state, the 2708 changes were off by 67% of their measured mean size, and 92% of the 1736 of a power of ten or more had the right sign. The check of ωB97M-V, whose marks were 2 powers of ten, 50% and 85%, was missed. For the 270 with a ligand that we class, like this one, as binding by one donor, the mean error was +0.3, with a standard deviation of 1.9. For the 51 with this case's charges, the mean error was +0.3, with a standard deviation of 2.1. Too few have this ion or this ligand to give an error for those.", "scatter": "Independent searches of one solute's outer waters scatter by about 6 kJ/mol, which here is a standard deviation of about 1.3 in the value.", "log₁₀ K of binding": {"ωB97M-V": 10.6, "PBE0-D3(BJ)": 10.0, "r²SCAN-D4": 9.3}, "agreement": "The 3 methods agree in sign, and span 1.3, or 12% of ωB97M-V's value. They share the structures and the model of the water, whose errors aren't in that spread."}, {"model": "with no outer waters", "equation": "[Ru(H₂O)₆]³⁺ + C₆H₅O⁻ ⇌ [Ru(C₆H₅O)(H₂O)₅]²⁺ + H₂O", "known_error": "Against 553 binding constants that were measured, or follow from measured constants, ωB97M-V's values with no outer waters were 9.3 powers of ten off on average (185% of their mean size), with a mean error of +9.3. The other methods' average misses were: PBE0-D3(BJ) 10.0, r²SCAN-D4 10.1, LC-ωPBE-D3(BJ) 10.4, CCSD(T) 9.1 (on 188). Between like-charged cases that differ only in the ion or the ligand, the 2741 changes were off by 121% of their measured mean size, and 93% of the 1754 of a power of ten or more had the right sign. Within one oxidation state, the 2708 changes were off by 120% of their measured mean size, and 93% of the 1736 of a power of ten or more had the right sign. The check of ωB97M-V, whose marks were 2 powers of ten, 50% and 85%, was missed. For the 270 with a ligand that we class, like this one, as binding by one donor, the mean error was +6.9, with a standard deviation of 5.1. For the 51 with this case's charges, the mean error was +10.5, with a standard deviation of 5.4. Too few have this ion or this ligand to give an error for those.", "log₁₀ K of binding": {"ωB97M-V": 21.9, "PBE0-D3(BJ)": 22.3, "r²SCAN-D4": 23.0, "LC-ωPBE-D3(BJ)": 21.6}, "agreement": "The 4 methods agree in sign, and span 1.4, or 6% of ωB97M-V's value. They share the structures and the model of the water, whose errors aren't in that spread.", "in_another_continuum": {"ωB97M-V in C-PCM": 32.0}}], "free_energy's_parts_kJ_per_mol": {"ωB97M-V energy in a vacuum": -1442.0, "ωB97M-V SMD solvation": 1310.2, "B3LYP-D4 nuclear motion, with spin and symmetry": 6.9, "total with no outer waters": -124.9, "ωB97M-V change to the model with outer waters": 64.4, "total with 12 outer waters": -60.4}, "species": [{"species": "[Ru(H₂O)₆]³⁺", "spin": "doublet", "spins_tried": ["doublet"], "ωB97M-V_⟨S²⟩": 0.752, "coordination_number": 6, "shape": "octahedral", "bonds_to_the_centre": [{"donor": "H₂O", "B3LYP-D4_lengths_Å": [2.025, 2.026, 2.033, 2.034, 2.084, 2.084], "ωB97M-V_bond_orders": [0.41, 0.41, 0.41, 0.41, 0.35, 0.35]}], "ωB97M-V_charges_e": {"Ru": 1.47, "H₂O, on average": 0.26}, "ωB97M-V_spin_on_the_centre": 0.92, "most_positive_proton": {"on": "O", "ωB97M-V_charge_e": 0.459, "B3LYP-D4_bond_length_Å": 0.975}, "ωB97M-V_levels_eV": {"highest filled": -10.667, "lowest empty": -1.834}, "ωB97M-V_dipole_D": 0.03, "ωB97M-V_SMD_solvation_energy_kJ_per_mol": -1990.6, "B3LYP-D4_zero_point_energy_kJ_per_mol": 409.2, "symmetry_number": 24, "searched": {"relaxations by the learned potential": 396, "constitutions ranked by DFT": 6, "forms that DFT began to relax": 10}, "its_clusters_with_outer_waters": [{"hydrogen_bonds_given_to_the_outer_waters": 12, "hydrogen_bonds_taken_from_them": 2, "ωB97M-V_charge_on_them_e": 0.99, "B3LYP-D4_bonds_to_the_centre_Å": {"H₂O": [2.018, 2.02, 2.039, 2.05, 2.105, 2.11]}, "ωB97M-V_chemical_potential_less_that_with_no_outer_waters_kJ_per_mol": -108.7}, {"hydrogen_bonds_given_to_the_outer_waters": 12, "hydrogen_bonds_taken_from_them": 2, "ωB97M-V_charge_on_them_e": 0.98, "B3LYP-D4_bonds_to_the_centre_Å": {"H₂O": [2.026, 2.027, 2.041, 2.057, 2.096, 2.103]}, "ωB97M-V_chemical_potential_less_that_with_no_outer_waters_kJ_per_mol": -104.3}, {"hydrogen_bonds_given_to_the_outer_waters": 12, "hydrogen_bonds_taken_from_them": 2, "ωB97M-V_charge_on_them_e": 1.02, "B3LYP-D4_bonds_to_the_centre_Å": {"H₂O": [2.021, 2.027, 2.031, 2.058, 2.094, 2.121]}, "ωB97M-V_chemical_potential_less_that_with_no_outer_waters_kJ_per_mol": -104.6}]}, {"species": "C₆H₅O⁻", "spin": "singlet", "ωB97M-V_most_negative_donor's_charge_e": -0.88, "ωB97M-V_levels_eV": {"highest filled": -7.288, "lowest empty": 1.332}, "ωB97M-V_dipole_D": 8.32, "ωB97M-V_SMD_solvation_energy_kJ_per_mol": -264.6, "B3LYP-D4_zero_point_energy_kJ_per_mol": 240.1, "symmetry_number": 2, "searched": {"relaxations by the learned potential": 132, "constitutions ranked by DFT": 1, "forms that DFT began to relax": 1}, "its_clusters_with_outer_waters": [{"hydrogen_bonds_given_to_the_outer_waters": 0, "hydrogen_bonds_taken_from_them": 4, "ωB97M-V_charge_on_them_e": -0.35, "ωB97M-V_chemical_potential_less_that_with_no_outer_waters_kJ_per_mol": -30.9}, {"hydrogen_bonds_given_to_the_outer_waters": 0, "hydrogen_bonds_taken_from_them": 4, "ωB97M-V_charge_on_them_e": -0.33, "ωB97M-V_chemical_potential_less_that_with_no_outer_waters_kJ_per_mol": -22.3}, {"hydrogen_bonds_given_to_the_outer_waters": 0, "hydrogen_bonds_taken_from_them": 4, "ωB97M-V_charge_on_them_e": -0.34, "ωB97M-V_chemical_potential_less_that_with_no_outer_waters_kJ_per_mol": -21.6}]}, {"species": "[Ru(C₆H₅O)(H₂O)₅]²⁺", "spin": "doublet", "spins_tried": ["doublet"], "ωB97M-V_⟨S²⟩": 0.753, "coordination_number": 6, "shape": "octahedral", "opposite_each_other": ["H₂O and H₂O", "H₂O and H₂O", "H₂O and phenolic O of C₆H₅O"], "bonds_to_the_centre": [{"donor": "phenolic O of C₆H₅O", "B3LYP-D4_lengths_Å": [1.929], "ωB97M-V_bond_orders": [0.72]}, {"donor": "H₂O", "B3LYP-D4_lengths_Å": [2.06, 2.061, 2.102, 2.108, 2.112], "ωB97M-V_bond_orders": [0.37, 0.37, 0.33, 0.33, 0.3]}], "ωB97M-V_charges_e": {"Ru": 1.36, "C₆H₅O": -0.45, "H₂O, on average": 0.22}, "ωB97M-V_spin_on_the_centre": 0.84, "most_positive_proton": {"on": "O", "ωB97M-V_charge_e": 0.452, "B3LYP-D4_bond_length_Å": 0.974}, "ωB97M-V_levels_eV": {"highest filled": -8.736, "lowest empty": -1.096}, "ωB97M-V_dipole_D": 16.23, "ωB97M-V_SMD_solvation_energy_kJ_per_mol": -914.2, "B3LYP-D4_zero_point_energy_kJ_per_mol": 584.7, "symmetry_number": 4, "searched": {"relaxations by the learned potential": 352, "constitutions ranked by DFT": 9, "forms that DFT began to relax": 17}, "other_forms": [{"form": "[Ru(C₆H₅O)(H₂O)₅]²⁺", "spin": "doublet", "shape": "octahedral", "donors": {"phenolic O of C₆H₅O": 1, "H₂O": 5}, "free_energy_above_it_with_no_outer_waters_kJ_per_mol": {"ωB97M-V": -1.0, "PBE0-D3(BJ)": -0.3, "r²SCAN-D4": 0.1, "LC-ωPBE-D3(BJ)": -1.0}}, {"form": "[Ru(C₆H₆O)(OH)(H₂O)₄]²⁺", "spin": "doublet", "shape": "octahedral", "donors": {"phenolic OH of C₆H₆O": 1, "H₂O": 4, "OH": 1}, "free_energy_above_it_with_no_outer_waters_kJ_per_mol": {"ωB97M-V": 31.1, "PBE0-D3(BJ)": 34.9, "r²SCAN-D4": 36.7, "LC-ωPBE-D3(BJ)": 30.8}}], "B3LYP-D4_harmonic_wavenumbers_cm⁻¹": "26 39 74 86 130 138 146 157 164 172 174 176 186 200 206 214 219 248 370 400 418 424 425 429 432 482 486 533 564 573 610 622 630 648 714 728 747 768 790 799 824 850 861 937 1003 1008 1026 1038 1084 1151 1160 1258 1308 1356 1473 1503 1590 1593 1593 1596 1602 1625 1638 3179 3185 3195 3199 3204 3658 3700 3702 3704 3722 3757 3774 3776 3780 3797", "B3LYP-D4_atoms_Å": "Ru 0.000 0.000 0.000; O 0.927 -1.690 0.053; C 2.059 -1.876 0.776; C 2.026 -2.725 1.897; C 3.188 -2.934 2.643; C 4.386 -2.302 2.287; C 4.418 -1.461 1.169; C 3.264 -1.246 0.410; H 1.085 -3.209 2.167; H 3.155 -3.594 3.514; H 5.291 -2.468 2.876; H 5.350 -0.970 0.879; H 3.283 -0.604 -0.473; O 1.315 1.019 1.295; O -1.350 -0.972 -1.285; O 1.049 0.627 -1.658; O -1.104 -0.521 1.661; O -1.124 1.785 -0.113; H 1.502 1.934 1.019; H 2.187 0.589 1.381; H -2.274 -0.964 -0.979; H -1.122 -1.913 -1.401; H 1.638 1.391 -1.529; H 0.519 0.805 -2.454; H -1.669 -1.308 1.559; H -0.584 -0.656 2.474; H -1.042 2.403 0.635; H -2.074 1.697 -0.298", "its_clusters_with_outer_waters": [{"hydrogen_bonds_given_to_the_outer_waters": 9, "hydrogen_bonds_taken_from_them": 2, "ωB97M-V_charge_on_them_e": 0.69, "B3LYP-D4_bonds_to_the_centre_Å": {"phenolic O of C₆H₅O": [1.984], "H₂O": [2.039, 2.042, 2.08, 2.09, 2.114]}, "ωB97M-V_chemical_potential_less_that_with_no_outer_waters_kJ_per_mol": -75.4}], "the_first_cluster's_B3LYP-D4_atoms_Å": "Ru 0.000 0.000 0.000; O 0.946 -1.736 0.158; C 2.051 -1.822 0.940; C 1.934 -2.173 2.296; C 3.074 -2.228 3.102; C 4.336 -1.929 2.573; C 4.453 -1.591 1.219; C 3.320 -1.542 0.401; H 0.946 -2.390 2.704; H 2.974 -2.500 4.156; H 5.223 -1.966 3.209; H 5.434 -1.365 0.794; H 3.402 -1.281 -0.657; O 1.593 1.015 0.893; O -1.673 -1.042 -0.763; O 0.855 0.331 -1.825; O -0.867 -0.211 1.833; O -0.984 1.824 -0.188; H 1.678 1.994 0.710; H 2.462 0.621 0.707; H -2.052 -0.771 -1.640; H -1.555 -2.024 -0.750; H 1.290 1.231 -1.906; H 0.330 0.169 -2.666; H -1.214 -1.117 2.087; H -0.398 0.222 2.599; H -0.891 2.406 0.615; H -1.942 1.818 -0.456; O -3.557 1.724 -0.937; H -4.124 2.508 -0.888; H -3.899 1.075 -0.270; O -0.958 -3.531 -0.078; H -0.085 -3.061 0.002; H -0.796 -4.371 -0.530; O -2.926 -0.026 -2.917; H -3.694 -0.514 -3.252; H -3.282 0.706 -2.356; O -3.974 -0.371 0.733; H -3.143 -0.717 0.340; H -3.734 -0.138 1.643; O 1.815 3.644 0.614; H 2.562 3.734 1.250; H 0.992 3.772 1.138; O -0.466 0.018 -4.078; H -1.408 0.002 -3.784; H -0.310 -0.845 -4.490; O 2.012 2.720 -2.003; H 1.934 3.156 -1.125; H 1.540 3.300 -2.619; O -0.519 3.279 2.016; H -1.189 3.859 2.408; H -0.269 2.625 2.715; O 3.888 3.476 2.448; H 4.037 4.212 3.064; H 4.746 3.341 2.013; O -1.807 -2.620 2.381; H -1.603 -3.105 1.547; H -2.775 -2.592 2.428; O 0.297 1.269 3.711; H 1.291 1.225 3.768; H -0.029 1.221 4.622; O 2.995 1.192 3.837; H 3.352 1.955 3.329; H 3.332 0.401 3.387"}], "run_times": ["a search by a learned potential (OrbMol-v2, with a cheap continuum), with single points by B3LYP-D4 in C-PCM water in PySCF, 4 runs (3 to 19 atoms): 18 to 195 s each on 8 vCPUs (AMD EPYC, Intel Xeon).", "relaxation of the likeliest forms by B3LYP-D4 in C-PCM water, in PySCF, 2 runs (19 atoms): 747 to 863 s each on 8 vCPUs (AMD EPYC).", "a search by a learned potential (OrbMol-v2, with a cheap continuum), with single points and forces by B3LYP-D4 in C-PCM water in PySCF, 3 runs (19 to 31 atoms): 160 to 1,004 s each on 8 vCPUs (AMD EPYC, Intel Xeon).", "relaxation of the likeliest forms by B3LYP-D4 in C-PCM water, in PySCF, 2 runs (3 to 12 atoms): 17 to 44 s each on 4 vCPUs (AMD EPYC).", "vibrations by B3LYP-D4 in C-PCM water, in PySCF, 2 runs (3 to 12 atoms): 5 to 182 s each on 4 vCPUs (AMD EPYC).", "def2-TZVPD single points in PySCF, in four functionals in SMD water, and in ωB97M-V also in C-PCM and a vacuum, 6 runs (3 to 19 atoms): 11 to 653 s each on 4 vCPUs (AMD EPYC, Intel Xeon).", "vibrations by B3LYP-D4 in C-PCM water, in PySCF, 4 runs (19 to 28 atoms): 388 to 1,546 s each on 16 vCPUs (AMD EPYC).", "a search of outer waters by a learned potential (OrbMol-v2, with a cheap continuum), 8 runs (48 to 64 atoms): 809 to 2,352 s each on 32 vCPUs (AMD EPYC).", "relaxation with outer waters by B3LYP-D4 in C-PCM water, in PySCF, 6 runs (48 to 55 atoms): 527 to 1,447 s each on 16 vCPUs (AMD EPYC, Intel Xeon).", "vibrations with outer waters by B3LYP-D4 in C-PCM water, in PySCF, 17 runs (48 to 64 atoms): 1,477 to 4,157 s each on 32 vCPUs (AMD EPYC, Intel Xeon).", "def2-TZVPD single points in PySCF, in three functionals in SMD water, 6 runs (48 to 55 atoms): 652 to 2,246 s each on 16 vCPUs (AMD EPYC, Intel Xeon).", "relaxation of the likeliest forms by B3LYP-D4 in C-PCM water, in PySCF, 2 runs (28 atoms): 3,694 to 4,082 s each on 16 vCPUs (AMD EPYC, Intel Xeon).", "def2-TZVPD single points in PySCF, in four functionals in SMD water, and in ωB97M-V also in C-PCM and a vacuum, 4 runs (28 atoms): 967 to 1,156 s each on 8 vCPUs (AMD EPYC, Intel Xeon).", "relaxation with outer waters by B3LYP-D4 in C-PCM water, in PySCF, 2 runs (64 atoms): 1,305 to 2,025 s each on 32 vCPUs (AMD EPYC).", "def2-TZVPD single points in PySCF, in three functionals in SMD water, 2 runs (64 atoms): 1,839 to 2,635 s each on 32 vCPUs (AMD EPYC, Intel Xeon)."]}